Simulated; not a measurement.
{"formula": "LiAg2CuBr4", "space_group": "Pmn2_1", "property": "spin–orbit splittings at the band edges", "method": {"name": "r²SCAN with spin–orbit coupling", "program": "dft", "known_error": "In our tests on 11 semiconductors with no atom heavier than tellurium, r²SCAN's split-off energies were typically 5% under the measured ones (in Carrier and Wei, arXiv:cond-mat/0403409), while its gaps are usually too narrow, and its spin splittings have had only one test against measurement (Sakano et al., arXiv:1205.3005)."}, "notes": ["The bands, and so the gap, were made self-consistent with spin–orbit coupling, with no atom moved.", "The remaining notes are on the crystal's structure and ground state.", "r²SCAN binds monovalent Cu in halides too weakly against divalent Cu and the metal, by 0.3 to 0.5 eV for each Cu atom in our tests against measurement. So it makes the real CuCl, CuBr and CuI unstable, and halides with less Cu too stable.", "r²SCAN+rVV10 puts Cu's and Ag's filled d levels too high, so such a compound's gap is typically 1 to 2 eV too narrow, and can close."], "structure": {"cell": {"a": 8.182, "b": 7.367, "c": 6.935}, "sites": [["Li", "2a", 0, 0.1666, 0], ["Ag", "4b", 0.2484, 0.3177, 0.4823], ["Cu", "2a", 0, 0.8307, 0.4975], ["Br", "2a", 0, 0.1313, 0.6416], ["Br", "2a", 0, 0.8584, 0.148], ["Br", "4b", 0.2454, 0.6679, 0.5986]], "relaxed_in": "r²SCAN+rVV10", "starting_structure": "a calculated one from the Alexandria database"}, "values": {"r²SCAN_gap_without_the_coupling_eV": 1.49, "r²SCAN_gap_with_the_coupling_eV": 1.47, "valence_top_at": "Γ", "conduction_bottom_at": "Γ", "valence_spin_splitting_meV": 0, "valence_spin_splitting_coefficient_α_eV_Å": "under 0.05", "conduction_spin_splitting_meV": 0, "conduction_spin_splitting_coefficient_α_eV_Å": "under 0.05"}, "ground_state": {"method": "r²SCAN+rVV10", "program": "dft", "energy_above_hull_meV_per_atom": 57, "magnetic_order": "none"}, "notes_on_the_results": {"notes": ["Without the coupling, neither edge is a threefold level that lies clear of the other bands, so no split-off energy is given.", "Spins at the valence edge: the band's two branches lie within 1 meV of each other. Near Γ they have no splitting that is linear in k, or one with a coefficient under 0.05 eV Å. The fit gives about 0.032, which is too small to be resolved here.", "Spins at the conduction edge: the band's two branches lie within 1 meV of each other. Near Γ they have no splitting that is linear in k, or one with a coefficient under 0.05 eV Å. The fit gives about 0.028, which is too small to be resolved here."]}, "run_times": {"this_property": ["r²SCAN single point, 2 runs (16 atoms): 18 s (24 k-points) and 47 s (96 k-points) on 4 vCPUs (Intel Xeon).", "r²SCAN single point with band energies (16 atoms, 24 k-points, bands at 35 k-points): 16 s on 16 vCPUs (Intel Xeon).", "r²SCAN single point with band energies (16 atoms, 24 k-points, bands at 4 k-points): 21 s on 4 vCPUs (Intel Xeon).", "r²SCAN+SOC single point with band energies (16 atoms, 24 k-points, with a search for the band edges over many further k-points): 1.9 min on 16 vCPUs (Intel Xeon).", "Together these used 41 vCPU-minutes."]}}